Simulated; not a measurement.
{"formula": "Cd4Te3Se", "space_group": "R3m", "property": "point defect", "of": {"defect": "F on Se's site"}, "method": {"name": "r²SCAN+rVV10 supercell at one k-point, searched from several starting structures in PBEsol, corrected for its size, and set against HSE06's band edges", "program": "VASP 6.6.1, with our DFT code for the band edges and the permittivity, and pydefect 0.10.1 for the correction", "known_error": "Twenty donors' levels were 0.15 eV from measured ones on average, but the seven deeper than 0.1 eV were 0.4 off and the worst 1.4; formation energies were 0.5 eV off for Schottky and Frenkel pairs, nearly all in halides, and a like calculation of neutral oxygen vacancies was 0.8 eV off."}, "notes": ["Charges from +1 to −1 were calculated, in a supercell of 56 atoms whose images lie 12.0 Å apart. There, at one mean-value k-point, away from Γ, VASP relaxed nine defect structures with PBEsol, and then, with r²SCAN+rVV10, the best at each charge that the defect held. A relaxation stops, often at its first step in the second functional, once it is predicted to gain under 4 meV more in the first or 8 meV in the second, and that gain is counted. One that runs out of steps may have up to 50 meV left. The size correction (after Kumagai and Oba) uses a static permittivity of 10.5 to 10.6 by axis.", "F₂ is taken as no richer than at 1000 K and 1 bar, and all else is at 0 K.", "Only the nearest neighbours are listed, so longer bonds may be left out.", "The remaining notes are on the crystal's structure and ground state.", "Without spin–orbit coupling, a narrow gap in r²SCAN+rVV10 of a compound of Sb, Te, Hg or Tl can be too wide as well as too narrow.", "With spin–orbit coupling a gap in r²SCAN+rVV10 is usually too narrow, so it needn't be nearer the real one than the gap without."], "values": {"host_band_gap_eV": 1.19, "stable_charges": [1, -1], "transition_levels": [{"charges": "+1/-1", "above_valence_band_eV": 1.05, "below_conduction_band_eV": 0.14}], "formation_energy_with_fermi_level_at_valence_band_top_eV": {"+1": 0.39, "-1": 2.5}, "formation_energy_with_fermi_level_in_mid_gap_eV": 0.99, "growth_for_these_energies": {"favours_the_defect": "most", "chemical_potentials_from_elements_at_0_K_eV": {"F": -3.79, "Se": -1.45}, "in_equilibrium_with": ["the phases into which the crystal would decompose, in its place", "elemental Cd", "solid CdTe from the Materials Project", "solid CdF₂ from the Materials Project"]}}, "structure": {"cell": {"a": 4.536, "c": 44.43}, "sites": [["Cd", "3a", 0, 0, 0], ["Cd", "3a", 0, 0, 0.2473], ["Cd", "3a", 0, 0, 0.4948], ["Cd", "3a", 0, 0, 0.7424], ["Te", "3a", 0, 0, 0.184], ["Te", "3a", 0, 0, 0.4315], ["Te", "3a", 0, 0, 0.9364], ["Se", "3a", 0, 0, 0.6829]], "relaxed_in": "r²SCAN+rVV10", "starting_structure": "a calculated one from the Alexandria database"}, "ground_state": {"method": "r²SCAN+rVV10", "program": "our DFT code", "energy_above_hull_meV_per_atom": 14, "magnetic_order": "none"}, "notes_on_the_results": {"notes": ["Aligned by the mean electrostatic potential, HSE06's valence-band top lies 0.22 eV below r²SCAN+rVV10's, and its conduction-band bottom 0.21 eV above r²SCAN+rVV10's, whose gap is 0.76 eV with the supercell's settings. These values leave out spin–orbit coupling, which narrows the ground state's gap by 0.26 eV. Unless it is said below, a deep level stays put while those edges move, so its depth changes by that edge's shift.", "The level (+1/−1) takes more than one electron at once (negative U), and there the charge 0 lies 0.13 eV higher by a hydrogen-like estimate.", "At a charge of +1, it has 2 Cd at 2.20 Å, where Se had 4 Cd at 2.64 to 2.72 Å (of which 2 Cd are now 4.05 to 4.09 Å away), and lies 0.9 Å off the site, and 2 Cd atoms have moved 0.8 Å away from the defect's site. At a charge of −1, it has 3 Cd at 2.28 to 2.60 Å, where Se had 4 Cd at 2.64 to 2.72 Å (of which 1 Cd is now 3.57 Å away), and lies 1.3 Å off the site, and one Cd atom has moved 1.0 Å towards the defect's site.", "These energies put the crystal 14 meV per atom above its competing phases of other formulas, which is within the functional's error, so it is taken as level with them, which narrows the chemical potentials' range or fixes them.", "The remaining notes are on the crystal's structure and ground state.", "Another structure of this formula, one from the Materials Project in space group Pmm2, lies 6 meV per atom below the crystal."]}, "run_times": {"this_property": ["Our DFT code, r²SCAN single point, 2 runs (8 atoms): 11 s (49 k-points) and 16 s (128 k-points) on 4 vCPUs (AMD EPYC).", "Our DFT code, r²SCAN single point with band energies, 3 runs (8 atoms, 100 k-points): from 12 s (bands at 3 k-points) to 24 s (bands at 59 k-points) on 4 vCPUs, summing to 59 s.", "Our DFT code, HSE06 single point (8 atoms, 100 k-points): 95 s on 16 vCPUs (AMD EPYC).", "Our DFT code, r²SCAN DFPT Γ-point phonons, permittivity and Born charges with their ground state (8 atoms, 100 k-points, 675-point k-mesh for the density and further k-points of its own for the field's response): 1.9 min on 16 vCPUs (AMD EPYC).", "pydefect, finite-size charge corrections, 8 runs: 2 to 3 s each on 4 vCPUs, summing to 21 s.", "Its runs, timed or not, include those on the perfect crystal, and any on an element, but not those behind its hull of competing phases."]}}